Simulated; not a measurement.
{"formula": "SrZnOS", "space_group": "Pbca", "property": "effective masses", "method": {"name": "r²SCAN without spin–orbit coupling or phonons, as the bare bands' conductivity masses, averaged over each edge's carriers at 300 K", "program": "The DFT code and BoltzTraP2 26.3.1", "known_error": "In our tests against HSE06 with spin–orbit coupling, r²SCAN's mean masses were 8% off for the electrons of 12 semiconductors and 13% off for the holes of nine, which were mostly too light."}, "notes": ["A carrier's mass is the harmonic mean over directions.", "The distance to the next band is the least at one k-point, among the states within 0.1 eV of the edge.", "The remaining notes are on the crystal's structure and ground state.", "The gap in r²SCAN is typically 20 to 30% too narrow, by our tests."], "values": {"electron_mass_mₑ": 0.3, "electron_masses_by_direction_mₑ": {"along b": 0.24, "along c": 0.31, "along a": 0.39}, "electron_density_of_states_mass_mₑ": 0.3, "effective_density_of_conduction_states_at_300_K_per_cm3": 4.1e+18, "conduction_bottom_at": "Γ", "distance_to_the_next_conduction_band_eV": 0.82, "hole_mass_mₑ": 0.95, "hole_masses_by_direction_mₑ": {"along b": 0.47, "along c": 1.4, "along a": 3.2}, "hole_density_of_states_mass_mₑ": 1.2, "effective_density_of_valence_states_at_300_K_per_cm3": 3.5e+19, "valence_top_at": "Γ", "distance_to_the_next_valence_band_eV": 0.01}, "structure": {"cell": {"a": 5.968, "b": 7.808, "c": 13.395}, "sites": [["Sr", "8c", 0.2485, 0.1248, 0.098], ["Zn", "8c", 0.1747, 0.6248, 0.8169], ["O", "8c", 0.1548, 0.1249, 0.6954], ["S", "8c", 0.2493, 0.1254, 0.4169]], "relaxed_in": "r²SCAN", "starting_structure": "a calculated one from the Open Quantum Materials Database"}, "ground_state": {"method": "r²SCAN", "program": "dft", "energy_above_hull_meV_per_atom": 9, "magnetic_order": "none"}, "notes_on_the_results": {"notes": ["The remaining notes are on the crystal's structure and ground state.", "The crystal lies 9 meV per atom above another structure of this formula, one from OQMD in space group P6_3mc."]}, "run_times": {"this_property": ["r²SCAN single point with band energies, 6 runs (32 atoms, 18 k-points): from 19 s (bands at 24 k-points) to 89 s (bands at 320 k-points) on 16 vCPUs (Intel Xeon), summing to 6.1 min.", "BoltzTraP2, band interpolation and Boltzmann transport (32 atoms, 9 bands, 550 irreducible k-points): 7 s on 4 vCPUs (Intel Xeon).", "Together these used 98 vCPU-minutes."]}}